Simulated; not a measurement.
{"formula": "Y2RuIn8", "space_group": "P4/mmm", "property": "electric field gradients and quadrupole couplings", "method": {"name": "r²SCAN", "program": "dft", "known_error": "In our tests on 74 crystals, 83 quadrupole couplings of various elements lay typically 10% from the measured ones, and within 25% four times in five, though small ones can be far off."}, "notes": ["The gradients are for atoms at rest. Vzz is the tensor's principal value of largest size. A coupling is the size of eQVzz/h, for the isotope's tabulated quadrupole moment Q (Stone, IAEA, INDC(NDS)-0833, 2021). A site's number counts its element's sites in the structure's order.", "Spin–orbit coupling is left out, which can move the gradients at and beside In. In our tests it moved some heavy elements' by next to nothing, and Bi's in Bi₂Se₃ by over half."], "caution": "Some of these results are doubtful; see the notes after them.", "structure": {"cell": {"a": 4.606, "c": 12.167}, "sites": [["Y", "2g", 0, 0, 0.308], ["Ru", "1a", 0, 0, 0], ["In", "2e", 0, 0.5, 0.5], ["In", "2h", 0.5, 0.5, 0.3079], ["In", "4i", 0, 0.5, 0.1215]], "relaxed_in": "r²SCAN", "starting_structure": "a calculated one from the Alexandria database"}, "values": {"sites": {"Y": {"Vzz_1e21_V_per_m2": null}, "Ru": {"Vzz_1e21_V_per_m2": null}, "In1": {"Vzz_1e21_V_per_m2": 11.3, "asymmetry": 0.04, "Vzz_axis": "at right angles to c", "isotope": "115In", "quadrupole_coupling_size_MHz": 211, "highest_NQR_line_MHz": 35.2}, "In2": {"Vzz_1e21_V_per_m2": 10.1, "asymmetry": 0.0, "Vzz_axis": "along c", "isotope": "115In", "quadrupole_coupling_size_MHz": 189, "highest_NQR_line_MHz": 31.5}, "In3": {"Vzz_1e21_V_per_m2": 20.8, "asymmetry": 0.58, "Vzz_axis": "at right angles to c", "isotope": "115In", "quadrupole_coupling_size_MHz": 389, "highest_NQR_line_MHz": 63.0}}}, "ground_state": {"method": "r²SCAN", "program": "dft", "energy_above_hull_meV_per_atom": 0, "magnetic_order": "none"}, "notes_on_the_results": {"notes": ["In 10²¹ V/m², Vzz comes out as −0.45 (asymmetry 0.00) at Y and +0.06 (asymmetry 0.00) at Ru. That isn't given as a value, since it changes much with the k-points.", "By Löwdin's projections, In1's p orbital along the axis of Vzz holds 0.56 electrons, and the two across it 0.73 each on average; In2's p orbital along the axis of Vzz holds 0.59 electrons, and the two across it 0.74 each on average; In3's p orbital along the axis of Vzz holds 0.51 electrons, and the two across it 0.73 each on average. These counts move charge from anions to cations, so they compare only between sites with like neighbours, and to about 0.03 electron. In our tests such counts followed large changes of a gradient, but not always those of about 10%."]}, "run_times": {"this_property": ["r²SCAN single point with electric field gradients (11 atoms, 726 k-points): 10 s on 16 vCPUs (AMD EPYC).", "r²SCAN single point with electric field gradients (11 atoms, 324 k-points): 10 s on 4 vCPUs (AMD EPYC).", "r²SCAN single point (11 atoms, 324 k-points): 26 s on 4 vCPUs (AMD EPYC).", "Together these used 5.1 vCPU-minutes."]}}